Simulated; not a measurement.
{"material": "amorphous SiO₂/largely crystalline HfO₂ with an oxide layer of 50% In and 50% Sn", "family": "dipole layers between amorphous silica and largely crystalline hafnia", "design": {"dopant": "Sn", "codopant": "In", "share": 50}, "added_cations_1e14_per_cm2": {"In": 3.63, "Sn": 3.63}, "method": "Learned potentials made this structure. NEP89 quenched the two films, and PET-MAD relaxed them, and then, with every mass set to 25 u, melted the middle of the stack at 5000 K, held it at 3200 K for 4.5 ps, cooled it to 1400 K in 9 ps and then to 100 K, and relaxed it. r²SCAN at 500 eV (PAW, Γ point, dipole correction) then relaxed it for up to 12 steps, towards 0.12 eV/Å. Atoms tagged 0 stayed where the potentials put them, and those tagged 2 moved as one body. The undoped stacks' and crystalline oxides' values were calculated beforehand in the DFT code, with the same PAW files. A threshold shift is the vacuum step of a blank, which is the same stack with a layer of HfO₂, less this stack's.", "check_against_measurements": "This method missed its check: for six elements, differences between mean shifts were 0.32 V off, where 0.25 was allowed and predicting no change gives 0.44. That supports a large change's direction, and not its size. The other quantities are unchecked. No measured shift was compared for In. No measured shift was compared for Sn.", "limits": "There is no silicon channel, gate metal or fixed charge, and the layer was put at the interface by hand. The potentials have no explicit long-range electrostatics. PET-MAD's energies favour large dipoles more than r²SCAN's do, so it probably exaggerates differences between layers. The slab's free faces can set its gap. The melt's height is fixed by an assumed volume for each oxide, which the added thickness mostly repeats.", "note": "This is one small glass. Its step scatters from glass to glass by 0.6 to 1.2 V, depending on the layer, so only the mean of many is a prediction. A state's shares are as the DFT code divides it among the atoms, and another division would give other shares.", "zero_of_the_shifts": "The blank only adds HfO₂ to HfO₂, which should shift nothing, yet its vacuum step lies 0.26 ± 0.05 V from that of the stack with no layer, for an unknown cause. So the zero of these shifts is unsure by about that much, and those from the blank were mostly more negative than the measured ones. This layer's mean shift is negative from the blank and positive from the stack with no layer, so the calculation doesn't show which way it moves a threshold.", "threshold_shift_of_all_cells_V": {"mean": -0.106, "standard_error": 0.069, "cells": 125, "mean_from_the_stack_with_no_layer": 0.149}, "r2SCAN": {"vacuum_step_hafnia_less_silica_eV": -1.049, "slab_gap_eV": 2.994, "highest_filled_state_shares": {"Si": 0.0, "O": 0.95, "Hf": 0.04, "In": 0.0, "Sn": 0.0}, "lowest_empty_state_shares": {"Si": 0.02, "O": 0.61, "Hf": 0.03, "In": 0.12, "Sn": 0.21}, "threshold_shift_V": -0.973, "largest_force_left_eV_per_angstrom": 0.116, "dopants": {"In": {"effective_coordination_number": 5.41, "oxygen_bond_angstrom": 2.158, "share_of_its_oxygens_on_Si": 0.14, "share_of_its_oxygens_on_Hf": 0.71}, "Sn": {"effective_coordination_number": 4.83, "oxygen_bond_angstrom": 2.017, "share_of_its_oxygens_on_Si": 0.35, "share_of_its_oxygens_on_Hf": 0.41}}, "Si_O_Si_bridges": 44, "oxygens_on_one_Si": 8, "O_O_bonds": 0}, "structure_from_the_learned_potentials": {"cell_angstrom": [10.5, 10.5, 29.0], "elements": "Si O Si O Si O Si Si O O O Si O Si O O O Si O O O O Si O Si O O O O Si O O O O O O Si Si Si Si Si O O O O O Si O O O O O O O O O Si O O O Si Si O O O Si O Si O O Si Si O O Hf Hf O O Hf O Hf O O O O Hf Hf O Hf O Hf O O Hf O O O O O Hf O Hf O O O O Hf O O O O Hf O O Hf O O Hf Hf O O Hf O Hf Hf O Hf O O O Hf O O O Hf O O O O O O Hf Hf O O O In In O Sn O Sn In O O In O O O O O O O O Sn Sn", "tags": "0101000011111101111111011001100100101110100001111000001000010100110100101212211221211221122211122111212111112212111122111222121212212212221212221111111111111111111111", "positions_angstrom": [[3.743, 9.258, 7.178], [3.22, 4.047, 10.225], [0.996, 9.025, 6.337], [1.266, 2.544, 11.025], [5.669, 6.847, 7.345], [3.729, 0.395, 7.392], [1.188, 6.043, 6.018], [9.689, 3.949, 5.786], [10.066, 9.815, 12.146], [1.977, 0.3, 12.14], [7.556, 4.194, 12.122], [8.686, 1.305, 9.223], [1.57, 8.612, 10.664], [1.654, 4.118, 10.763], [6.398, 7.084, 8.77], [7.4, 6.451, 13.723], [0.376, 8.472, 16.167], [0.584, 5.975, 12.992], [0.47, 4.656, 9.778], [8.71, 0.008, 10.179], [9.822, 4.683, 16.265], [1.58, 5.0, 12.135], [3.985, 4.706, 6.139], [6.022, 1.966, 14.07], [1.522, 7.97, 15.09], [5.349, 4.508, 5.213], [6.988, 3.467, 7.047], [8.511, 2.652, 10.139], [1.427, 9.004, 13.709], [10.188, 5.199, 8.452], [9.614, 4.097, 7.413], [9.624, 5.265, 13.09], [8.946, 6.193, 8.736], [3.477, 3.138, 6.377], [5.765, 2.893, 10.808], [4.702, 2.614, 8.459], [7.531, 1.379, 13.954], [8.126, 5.671, 12.502], [4.363, 2.849, 10.019], [4.295, 1.884, 7.074], [7.235, 3.539, 10.671], [2.595, 9.152, 6.029], [4.532, 5.652, 7.389], [8.241, 4.316, 5.081], [0.747, 9.041, 7.948], [3.691, 1.53, 10.655], [0.817, 8.812, 12.115], [7.953, 6.557, 11.116], [0.218, 7.316, 12.192], [8.18, 1.117, 6.042], [0.695, 7.567, 5.67], [9.844, 1.242, 8.052], [0.072, 10.287, 5.849], [0.232, 5.026, 5.2], [1.72, 0.336, 9.498], [2.716, 5.594, 5.614], [6.854, 4.629, 5.895], [5.634, 1.477, 6.262], [7.288, 1.22, 8.453], [8.181, 2.624, 14.89], [9.772, 1.103, 6.4], [8.558, 10.245, 11.767], [5.046, 8.304, 6.842], [3.22, 8.6, 8.572], [6.986, 4.71, 9.586], [7.55, 6.215, 9.563], [6.85, 6.189, 6.405], [1.804, 9.231, 9.185], [0.929, 5.877, 7.628], [10.278, 2.436, 5.602], [2.136, 1.19, 10.793], [7.044, 1.832, 6.957], [8.331, 8.034, 15.616], [3.09, 3.015, 21.906], [5.553, 1.166, 18.568], [1.842, 6.506, 23.493], [5.945, 4.761, 23.917], [6.91, 6.796, 17.958], [2.864, 9.997, 19.788], [0.695, 4.757, 23.919], [1.842, 3.009, 23.493], [7.05, 1.292, 19.984], [8.34, 3.008, 21.907], [1.73, 2.84, 17.914], [1.449, 2.837, 14.72], [9.753, 8.257, 22.389], [7.092, 3.009, 23.493], [5.016, 1.27, 16.537], [2.915, 3.06, 19.823], [0.697, 8.257, 23.913], [4.504, 8.261, 22.388], [5.619, 10.01, 22.103], [4.276, 8.266, 20.255], [5.447, 4.816, 18.141], [2.911, 8.152, 15.792], [0.697, 1.259, 23.916], [8.339, 6.512, 21.906], [1.45, 10.033, 18.293], [6.695, 9.924, 18.266], [5.568, 8.232, 18.687], [3.138, 4.762, 23.865], [8.161, 6.506, 19.784], [0.368, 6.505, 22.103], [4.303, 1.105, 20.215], [4.199, 9.812, 18.162], [1.776, 8.237, 20.017], [8.128, 9.973, 19.779], [9.546, 8.211, 20.166], [0.37, 3.009, 22.103], [3.088, 10.008, 21.905], [9.529, 1.098, 20.243], [9.754, 4.757, 22.39], [1.746, 4.688, 19.92], [6.948, 4.747, 19.548], [0.298, 1.244, 18.651], [1.487, 6.538, 18.185], [8.389, 1.262, 23.864], [1.84, 10.007, 23.49], [0.406, 8.253, 18.489], [1.805, 1.322, 20.051], [2.775, 0.669, 15.372], [9.754, 1.26, 22.389], [5.946, 1.259, 23.918], [7.09, 6.51, 23.492], [8.11, 3.056, 19.741], [3.139, 8.259, 23.863], [2.875, 6.44, 19.758], [3.138, 1.261, 23.858], [9.661, 3.029, 18.542], [8.386, 4.76, 23.861], [4.504, 4.76, 22.39], [9.401, 6.577, 18.101], [8.389, 8.26, 23.865], [8.338, 10.011, 21.907], [8.289, 6.184, 16.434], [5.618, 3.01, 22.104], [3.089, 6.51, 21.906], [5.947, 8.262, 23.916], [4.257, 4.826, 20.24], [0.366, 10.008, 22.103], [4.416, 3.028, 18.503], [4.506, 1.259, 22.387], [7.092, 10.01, 23.494], [5.618, 6.511, 22.102], [9.408, 9.858, 18.174], [5.396, 8.568, 14.888], [3.061, 2.559, 16.313], [9.366, 9.983, 15.99], [6.844, 4.826, 16.415], [10.083, 2.839, 15.495], [8.072, 1.156, 12.45], [1.466, 0.839, 13.96], [4.191, 9.78, 15.941], [7.661, 10.462, 14.795], [1.201, 6.482, 14.421], [0.302, 4.782, 18.36], [4.523, 4.006, 16.163], [4.348, 6.514, 18.27], [6.87, 2.654, 17.833], [10.077, 0.906, 14.302], [6.976, 8.205, 20.136], [7.524, 9.105, 12.243], [10.191, 1.305, 16.721], [9.394, 4.875, 20.278], [7.106, 8.467, 14.071], [6.208, 2.923, 15.849]]}, "structure_after_r2SCAN": {"cell_angstrom": [10.5, 10.5, 29.0], "elements": "Si O Si O Si O Si Si O O O Si O Si O O O Si O O O O Si O Si O O O O Si O O O O O O Si Si Si Si Si O O O O O Si O O O O O O O O O Si O O O Si Si O O O Si O Si O O Si Si O O Hf Hf O O Hf O Hf O O O O Hf Hf O Hf O Hf O O Hf O O O O O Hf O Hf O O O O Hf O O O O Hf O O Hf O O Hf Hf O O Hf O Hf Hf O Hf O O O Hf O O O Hf O O O O O O Hf Hf O O O In In O Sn O Sn In O O In O O O O O O O O Sn Sn", "tags": "0101000011111101111111011001100100101110100001111000001000010100110100101212211221211221122211122111212111112212111122111222121212212212221212221111111111111111111111", "positions_angstrom": [[3.743, 9.258, 7.178], [3.185, 3.968, 10.175], [0.996, 9.025, 6.337], [1.231, 2.43, 10.945], [5.669, 6.847, 7.345], [3.729, 0.395, 7.392], [1.188, 6.043, 6.018], [9.689, 3.949, 5.786], [10.044, 9.581, 12.022], [2.038, 0.21, 12.13], [7.492, 4.046, 12.096], [8.69, 1.244, 9.215], [1.568, 8.452, 10.622], [1.627, 3.994, 10.707], [6.398, 7.084, 8.77], [7.43, 6.234, 13.72], [0.338, 8.182, 16.032], [0.55, 5.735, 12.923], [0.449, 4.607, 9.762], [8.712, -0.115, 10.079], [9.771, 4.376, 16.114], [1.591, 4.798, 12.114], [3.985, 4.706, 6.139], [5.968, 1.724, 13.907], [1.5, 7.712, 14.978], [5.349, 4.508, 5.213], [6.988, 3.467, 7.047], [8.519, 2.57, 10.155], [1.386, 8.75, 13.593], [10.188, 5.199, 8.452], [9.614, 4.097, 7.413], [9.603, 5.017, 13.017], [8.946, 6.193, 8.736], [3.477, 3.138, 6.377], [5.743, 2.827, 10.78], [4.702, 2.614, 8.459], [7.466, 1.122, 13.823], [8.116, 5.484, 12.464], [4.339, 2.789, 10.009], [4.295, 1.884, 7.074], [7.214, 3.449, 10.62], [2.595, 9.152, 6.029], [4.532, 5.652, 7.389], [8.241, 4.316, 5.081], [0.747, 9.041, 7.948], [3.687, 1.456, 10.617], [0.755, 8.541, 12.034], [7.934, 6.415, 11.116], [0.167, 7.049, 12.079], [8.18, 1.117, 6.042], [0.695, 7.567, 5.67], [9.844, 1.242, 8.052], [0.072, 10.287, 5.849], [0.232, 5.026, 5.2], [1.701, 0.245, 9.519], [2.716, 5.594, 5.614], [6.854, 4.629, 5.895], [5.634, 1.477, 6.262], [7.288, 1.22, 8.453], [8.124, 2.316, 14.805], [9.772, 1.103, 6.4], [8.54, 10.04, 11.651], [5.046, 8.304, 6.842], [3.22, 8.6, 8.572], [7.001, 4.639, 9.538], [7.536, 6.158, 9.545], [6.85, 6.189, 6.405], [1.797, 9.163, 9.188], [0.929, 5.877, 7.628], [10.278, 2.436, 5.602], [2.142, 1.099, 10.799], [7.044, 1.832, 6.957], [8.24, 7.811, 15.545], [3.121, 2.619, 21.726], [5.563, 0.788, 18.398], [1.873, 6.111, 23.313], [5.976, 4.366, 23.736], [6.886, 6.431, 17.797], [2.872, 9.618, 19.621], [0.726, 4.362, 23.739], [1.873, 2.613, 23.313], [7.049, 0.915, 19.816], [8.371, 2.613, 21.727], [1.704, 2.489, 17.796], [1.41, 2.575, 14.642], [9.784, 7.861, 22.208], [7.123, 2.614, 23.313], [5.047, 0.925, 16.364], [2.907, 2.682, 19.665], [0.728, 7.862, 23.733], [4.535, 7.865, 22.208], [5.65, 9.615, 21.923], [4.281, 7.891, 20.082], [5.423, 4.45, 18.016], [2.895, 7.858, 15.668], [0.728, 0.864, 23.736], [8.37, 6.117, 21.726], [1.456, 9.663, 18.142], [6.705, 9.548, 18.1], [5.572, 7.865, 18.53], [3.169, 4.367, 23.685], [8.164, 6.134, 19.613], [0.399, 6.11, 21.923], [4.317, 0.712, 20.037], [4.205, 9.448, 17.984], [1.783, 7.854, 19.84], [8.128, 9.602, 19.621], [9.557, 7.83, 19.993], [0.401, 2.614, 21.922], [3.119, 9.613, 21.725], [9.534, 0.733, 20.07], [9.786, 4.362, 22.21], [1.754, 4.319, 19.763], [6.963, 4.38, 19.384], [0.318, 0.873, 18.498], [1.466, 6.157, 18.013], [8.42, 0.867, 23.684], [1.872, 9.612, 23.31], [0.403, 7.886, 18.325], [1.808, 0.944, 19.904], [2.732, 0.372, 15.293], [9.786, 0.864, 22.209], [5.977, 0.864, 23.738], [7.121, 6.114, 23.312], [8.108, 2.672, 19.559], [3.17, 7.864, 23.683], [2.869, 6.069, 19.586], [3.169, 0.866, 23.678], [9.628, 2.637, 18.32], [8.417, 4.365, 23.681], [4.535, 4.365, 22.209], [9.371, 6.247, 17.912], [8.42, 7.864, 23.685], [8.369, 9.615, 21.727], [8.229, 5.884, 16.251], [5.649, 2.614, 21.924], [3.12, 6.114, 21.726], [5.978, 7.867, 23.736], [4.279, 4.443, 20.039], [0.397, 9.613, 21.923], [4.385, 2.635, 18.324], [4.537, 0.864, 22.207], [7.123, 9.614, 23.314], [5.649, 6.116, 21.922], [9.412, 9.523, 18.029], [5.282, 8.323, 14.556], [3.031, 2.268, 16.2], [9.31, 9.682, 15.874], [6.824, 4.494, 16.248], [10.027, 2.528, 15.4], [8.037, 0.938, 12.333], [1.405, 0.595, 13.914], [4.179, 9.479, 15.781], [7.597, 10.208, 14.663], [1.157, 6.233, 14.339], [0.268, 4.417, 18.216], [4.489, 3.695, 16.042], [4.334, 6.151, 18.106], [6.855, 2.305, 17.686], [10.004, 0.67, 14.135], [6.981, 7.828, 19.974], [7.508, 8.894, 12.117], [10.281, 0.935, 16.538], [9.417, 4.494, 20.073], [7.069, 8.26, 13.948], [6.17, 2.613, 15.718]]}, "run_times": ["melt and quench of 2 cells with the learned potential PET-MAD, 64 runs (166 atoms): 2,500 to 6,075 s each on 4 vCPUs (AMD EPYC, Intel Xeon).", "r²SCAN relaxation, 127 runs (166 atoms): 131 to 1,155 s each on 16 vCPUs (AMD EPYC, Intel Xeon).", "HSE06 single point, 4 runs (166 atoms): 437 to 1,219 s each on 16 vCPUs (AMD EPYC, Intel Xeon)."]}